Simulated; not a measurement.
{"formula": "Ni2As2O7", "space_group": "C2/m", "property": "magnetic ordering temperature, exchange couplings and magnons", "method": {"name": "r²SCAN+U (U = 2.4 eV on Ni) fit to collinear orders' energies, with a classical Monte Carlo", "program": "The DFT code and UppASD 6.0.2", "known_error": "On oxides and fluorides with a U it was mostly too low, and came within a quarter of the measured ordering temperature for 7 of 9 in our first test but only 1 of 11 in a second, where it gave 0.1 to 2 times the measured one, and it was far too high for a ferromagnetic iodide."}, "notes": ["The couplings are from the energies of collinear orders, with the relaxed crystal held. 20 runs were made, in cells of up to 22 atoms. The k-meshes have 36 to 80 points.", "The magnons are from linear spin-wave theory without anisotropy.", "The Curie–Weiss temperature is much rougher than an ordering temperature, and can have the wrong sign where couplings compete.", "A coupling's neighbours are the number of such pairs that an atom of its first site has, on average.", "With the same couplings, quantum spins S would have mean-field and Curie–Weiss temperatures (S + 1)/S times as large as these classical ones.", "With a U the couplings and magnons may still be too strong. Classical spins order too low, which can hide that in the temperature.", "The remaining notes are on the crystal's structure and ground state.", "A real form can lie above another if it is made at high pressure or temperature. DFT can also misrank two forms, as r²SCAN puts rutile above anatase, and hcp Co above bcc.", "In our tests on oxides of divalent Mn or Ni, the gap in r²SCAN with a U was mostly too narrow, by up to 1.8 eV.", "r²SCAN+U can choose the wrong magnetic order, or give one to a crystal that really has none."], "values": {"neel_temperature_K": 29, "mean_field_temperature_K": 52, "curie_weiss_temperature_K": -52, "model_keeps_the_order": true, "magnon_bandwidth_meV": 14, "fastest_magnon_speed_km_per_s": 6.1, "slowest_magnon_speed_km_per_s": 2.9, "mean_spins_with_what_they_induce_μB": {"Ni": 2.0}, "chief_couplings": [{"pair": "Ni–Ni", "distance_Å": 3.19, "neighbours": 1, "spins": "opposed", "J_meV": -0.94}, {"pair": "Ni–Ni", "distance_Å": 3.4, "neighbours": 2, "spins": "opposed", "J_meV": -5.36}, {"pair": "Ni–Ni", "distance_Å": 5.27, "neighbours": 2, "spins": "parallel", "J_meV": 0.05}, {"pair": "Ni–Ni", "distance_Å": 5.31, "neighbours": 1, "spins": "opposed", "J_meV": -0.45}, {"pair": "Ni–Ni", "distance_Å": 5.34, "neighbours": 4, "spins": "parallel", "J_meV": -0.02}, {"pair": "Ni–Ni", "distance_Å": 5.72, "neighbours": 2, "spins": "parallel", "J_meV": 0.07}, {"pair": "Ni–Ni", "distance_Å": 6.47, "neighbours": 2, "spins": "parallel", "J_meV": -0.01}, {"pair": "Ni–Ni", "distance_Å": 6.69, "neighbours": 4, "spins": "opposed", "J_meV": -0.33}, {"pair": "Ni–Ni", "distance_Å": 7.13, "neighbours": 2, "spins": "parallel", "J_meV": -0.1}]}, "structure": {"cell": {"a": 6.466, "b": 8.507, "c": 4.751, "beta": 101.93}, "sites": [["Ni", "4g", 0, 0.3124, 0], ["As", "4i", 0.238, 0, 0.4014], ["O", "2c", 0, 0, 0.5], ["O", "4i", 0.402, 0, 0.7286], ["O", "8j", 0.2385, 0.1668, 0.213]], "relaxed_in": "r²SCAN+U (U = 2.4 eV on Ni)", "starting_structure": "a calculated one from the Materials Project"}, "ground_state": {"method": "r²SCAN+U", "program": "dft", "energy_above_hull_meV_per_atom": 34, "magnetic_order": "antiferromagnetic"}, "notes_on_the_results": {"notes": ["They are fitted to E = −Σ J e·e over pairs of unit vectors, so a positive J favours parallel spins. There are 11 couplings, out to 7.2 Å, which take in those of longer bonds. Of the couplings, 2 are too small to tell from none, and taken as none. The fit has no separate term for one bond within that reach. The fit misses the energies by 0.01 meV per spin, where those energies span 13 meV per spin.", "All of one atom's couplings add up to: Ni +13.4 meV. In such a sum each counts as positive where it favours this order. In the model, parallel spins lie 13 meV per spin above this order, with the structure held.", "In the model this order is stable against every small turn, so no spiral, canting or other order lies lower.", "The remaining notes are on the crystal's structure and ground state.", "Another structure of this formula, a measured one (COD 2104873) in space group P1, lies 9 meV per atom below the crystal."]}, "run_times": {"this_property": ["r²SCAN+U single point, 13 runs (spin-polarised): from 11 s (11 atoms, 80 k-points) to 45 s (22 atoms, 36 k-points) on 4 vCPUs (AMD EPYC), summing to 5.2 min.", "r²SCAN+U single point, 7 runs (22 atoms, spin-polarised): from 14 s (40 k-points) to 37 s (48 k-points) on 16 vCPUs, summing to 3.0 min.", "UppASD, classical Heisenberg Monte Carlo temperature scan with the model's ground state and spin waves (4 spins and 40 couplings per cell, supercells of some thousands of spins): 36 s on 16 vCPUs (AMD EPYC).", "Together these used 78 vCPU-minutes."]}}